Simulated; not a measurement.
{"formula": "Y5Sc4Pt4", "space_group": "I4/m", "property": "magnetic moments under pressure", "method": {"name": "r²SCAN, from cells of slightly less and more volume with the shape and atoms relaxed, at 0 K", "program": "dft", "known_error": "In our tests of r²SCAN on three strongly magnetic metals, the net moment's fall with pressure was within 12% of the measured one in two of them, but three times too small in YFe₂, and in 29 crystals whose d ln m/d ln V was 1 or more, another meta-GGA found no magnetic order in half, and typically differed by a factor of two in the rest."}, "notes": ["The values leave out spin–orbit coupling."], "caution": "The crystal's structure or ground state is in some doubt; see the notes after the results.", "values": {"log_moment_slope_with_log_volume": 2.02, "hydrostatic_bulk_modulus_GPa": 83.8}, "structure": {"cell": {"a": 11.509, "c": 4.567}, "sites": [["Y", "2a", 0, 0, 0], ["Y", "8h", 0.3095, 0.3719, 0], ["Sc", "8h", 0.1038, 0.5943, 0], ["Pt", "8h", 0.0789, 0.2576, 0]], "relaxed_in": "r²SCAN", "starting_structure": "a calculated one from the Alexandria database"}, "ground_state": {"method": "r²SCAN", "program": "dft", "energy_above_hull_meV_per_atom": 53, "magnetic_order": "ferromagnetic"}, "notes_on_the_results": {"notes": ["With 2% less and more volume (steps of 0.02 in ln V), and the shape and atoms relaxed, in the same magnetic order, the pressure changes by +1.75 and −1.60 GPa, which is a bulk modulus of 83.8 GPa. Each 1% of volume changes a by 0.39% and c by 0.21%.", "The integral of the spin density's size, which is 0.12 μB per atom, changes by −3.89% when squeezed and by +4.19% when stretched, so d ln m/d ln V is 2.02. The net moment changes by −0.086 and +0.084 μB per formula unit.", "The remaining notes are on the crystal's structure and ground state.", "DFT often gives a metal weak moments that the real one lacks, so this one's may not be real."]}, "run_times": {"this_property": ["r²SCAN relaxation in a fixed cell, 7 runs (13 atoms, 324 k-points, spin-polarised): from 40 s (2 steps) to 71 s (4 steps) on 16 vCPUs (AMD EPYC), summing to 6.3 min."]}}